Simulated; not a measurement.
{"property": "the formation energy and dipole of a step, from a vicinal face", "crystal": "RuAl, in the B2 structure", "terrace": "Al-ended (100)", "step": "the step along [010]", "vicinal_face": "(301)", "PBEsol_sizes_ang": {"terraces' width": 8.93, "step's period": 2.98, "step's height": 2.98}, "series": ["The step along [010] on Al-ended RuAl(100), by the terraces' width", "The step along [010] between Al-ended (100) terraces, on the (301) faces of B2 crystals, by the crystal"], "method": "Plane-wave PAW DFT in VASP 6.6.1, in r²SCAN+rVV10, PBEsol, RPBE and LDA, with the datasets Al and Ru (made for PBE), a cutoff of 400 eV and 0.3 eV of first-order Methfessel–Paxton smearing, from which the energies are extrapolated to none. In rVV10, b is 11.95. PBEsol relaxed the atoms, keeping their symmetry, until no force passed 0.009 eV/Å, with rough real-space projectors and 30 k-points in the whole zone. Each method's energy is a single point on that structure, stretched to the method's own bulk lattice, on 132 k-points in PBEsol and as dense a mesh in the others. Each slab's energy includes a small correction for the truncation of its Ewald sum. The runs have no spin. There is no spin–orbit, zero-point or thermal term. No reconstruction was tried, though some real faces and edges have one.", "definitions": "A vicinal face is a regular staircase of terraces and steps, each one layer high. The step's energy is the face's energy less that of its terraces, for each period or length of step, so it includes the steps' interaction at this spacing. The terraces' part is read from a straight line through the energies of relaxed flat slabs of 3 to 9 layers, whose single points have 1444 k-points, at as many Ru atoms for the area projected on the terrace. That fit, and the mean that gives the terrace's work function, weight the thicker slabs more. The edge can end at different rows of atoms, and 2 such endings are given, from the lowest in PBEsol up. Each is the one that lacks fewest neighbours for its composition, of those in which each of the layer's planes ends in a whole row. Compositions that are off by 1.5 atoms or more in each period weren't tried, nor edges with a singly bonded atom. No edge with partly filled rows or swapped atoms was tried. An edge with more or less Al has an energy that depends on the chemical potentials. It's given midway between the limits that the pure elements set at 0 K, and at each limit, though other compounds may narrow that range. This terrace's planes have each element in turn, and a layer is one of each. Its surface energy is given at the midway potentials too, where its other ending may be the lower. The dipole is the fall in the work function from the flat terrace's, times the face's area for each period of step and the vacuum's permittivity, and is positive with its positive end outward. Each slab was cut from the bulk crystal with a centre of inversion, so that its two faces are alike, and no atom is held. Lengths are in Å, and atoms are listed from the outermost in. Neighbours are those within 3.09 Å as cut. An atom's move and the mean change in its distances to them are from the slab as cut. Its d centre is the mean energy of its filled d states, relative to the Fermi level.", "known_errors": "This method missed our check against 13 measured step energies, some of which are free energies at high temperature. r²SCAN+rVV10's median error was 17% (PBEsol 11%, LDA 14%, RPBE 41%), within our mark of 20%, but only 61% of clearly different pairs came in the right order, where we asked for 80%. Its eight values on Cu, Ag, Pt and Pb were all within 20%, and two on TiN(100) within 31%. On Nb(110) it was five times the measured value, whose surface probably held oxygen. Its dipoles were 28% under the measured one on Cu(111), and 76% under on Pt(111). In PBEsol tests, steps' energies on Cu(111), Cu(100), Ru(0001), Mo(110) and Ir(111) stayed within ±1.5% in slabs 16 to 24 Å thick. Al's were up to 17% higher at 18 Å than at 24 Å with a denser k-mesh and wider smearing, and their dipoles were up to 3.5 times as large, or of the other sign. From 24 to 36 Å, four of Al's then stayed within ±3%, though their dipoles still moved by 10 to 28%. One on Ir(110) varied by ±9% from 18 to 30 Å, one on Pb(100) by ±10% from 18 to 24 Å, and one on Pb(111) by ±13% from 18 to 36 Å. On wide terraces of Cu and Ag, a k-mesh 1.7 times as dense each way moved them by 1 to 3%. Relaxing in each method moved those on Cu, Ru, Mo and TiN(100) by at most 0.5%. None of 13 steps found a lower structure when shaken in a cell twice as long.", "endings": [{"ending": "the first, in which the atom with fewest neighbours is Al, with 6, and each period has 0.5 more Al atoms than the crystal and its terraces would have", "step_energy_meV_per_period": {"r²SCAN+rVV10": 1048, "PBEsol": 963, "RPBE": 887, "LDA": 946}, "step_energy_meV_per_ang": {"r²SCAN+rVV10": 351.5, "PBEsol": 323.3, "RPBE": 293.7, "LDA": 319.5}, "agreement": "The methods agree on its sign, and their range is 17% of their mean.", "step_energy_at_the_Ru-rich_limit_meV_per_period": {"r²SCAN+rVV10": 1398, "PBEsol": 1270, "RPBE": 1202, "LDA": 1260}, "step_energy_at_the_Al-rich_limit_meV_per_period": {"r²SCAN+rVV10": 698, "PBEsol": 655, "RPBE": 572, "LDA": 632}, "changes_in_PBEsol's_energy_per_period_in_numerical_checks": {"a slab about 13 Å thick in place of 18": "+20 meV (2%)", "a k-mesh about 1.25 times as coarse each way": "-7 meV (1%)", "the two flat slabs of the nearest thicknesses in place of the line through all": "+11 meV (1%)"}, "trial_with_spin": "In r²SCAN+rVV10, on the relaxation's k-mesh and begun with 1 μB on each transition-metal atom, the thinner slab kept no moment over 0.05 μB.", "vicinal_face's_surface_energy_J_per_m2": {"r²SCAN+rVV10": 2.048, "PBEsol": 1.855, "RPBE": 1.577, "LDA": 1.871}, "vicinal_face's_work_function_eV": {"r²SCAN+rVV10": 3.89, "PBEsol": 3.81, "RPBE": 3.71, "LDA": 3.92}, "step_dipole_debye_per_period": {"r²SCAN+rVV10": -0.482, "PBEsol": -0.433, "RPBE": -0.454, "LDA": -0.429}, "change_in_PBEsol's_dipole_on_the_thinner_slab": "-0.007 debye (2%)", "in_PBEsol": {"missing_neighbours_per_period_beyond_the_terraces'": 6.0, "fall_in_the_step's_energy_by_relaxation_meV_per_period": -114, "slab": {"face": "(301)", "atoms": {"Al": 20, "Ru": 16}, "thickness_in_the_terrace's_layers": 5.3, "cell_ang": [[2.978, 0.0, 0.0], [0.0, 9.416, 0.0], [0.0, 0.0, 29.9]], "upper_face's_atoms_that_lack_neighbours": ["Al at 1.49 3.41 23.77; 6 neighbours; moved by +0.00 +0.11 -0.12; bonds -2.0%", "Al at 1.49 0.55 22.78; 9 neighbours; moved by +0.00 +0.08 -0.18; bonds -2.3%", "Ru at 0.00 2.42 22.10; 12 neighbours; moved by +0.00 +0.06 +0.09; bonds -0.4%; d centre -2.48 eV", "Al at 1.49 7.10 21.83; 9 neighbours; moved by +0.00 +0.04 -0.18; bonds -2.4%", "Ru at 0.00 8.94 21.13; 13 neighbours; moved by +0.00 -0.01 +0.06; bonds -0.5%; d centre -2.40 eV", "Al at 1.49 4.23 21.01; 12 neighbours; moved by +0.00 -0.01 -0.06; bonds -1.0%", "Ru at 0.00 6.10 20.16; 13 neighbours; moved by +0.00 -0.02 +0.03; bonds -0.5%; d centre -2.29 eV"]}}}, {"ending": "the second, in which the atom with fewest neighbours is Al, with 8, and each period has 0.5 fewer Al atoms than the crystal and its terraces would have", "step_energy_meV_per_period": {"r²SCAN+rVV10": 1206, "PBEsol": 1161, "RPBE": 960, "LDA": 1200}, "step_energy_meV_per_ang": {"r²SCAN+rVV10": 404.6, "PBEsol": 389.8, "RPBE": 317.9, "LDA": 405.3}, "agreement": "The methods agree on its sign, and their range is 22% of their mean.", "step_energy_at_the_Ru-rich_limit_meV_per_period": {"r²SCAN+rVV10": 856, "PBEsol": 854, "RPBE": 646, "LDA": 886}, "step_energy_at_the_Al-rich_limit_meV_per_period": {"r²SCAN+rVV10": 1556, "PBEsol": 1468, "RPBE": 1275, "LDA": 1514}, "changes_in_PBEsol's_energy_per_period_in_numerical_checks": {"a slab about 13 Å thick in place of 18": "-23 meV (2%)", "a k-mesh about 1.25 times as coarse each way": "-6 meV (1%)", "the two flat slabs of the nearest thicknesses in place of the line through all": "+4 meV (0%)"}, "trial_with_spin": "In r²SCAN+rVV10, on the relaxation's k-mesh and begun with 1 μB on each transition-metal atom, the thinner slab kept no moment over 0.05 μB.", "vicinal_face's_surface_energy_J_per_m2": {"r²SCAN+rVV10": 2.138, "PBEsol": 1.968, "RPBE": 1.618, "LDA": 2.017}, "vicinal_face's_work_function_eV": {"r²SCAN+rVV10": 4.08, "PBEsol": 4.05, "RPBE": 3.89, "LDA": 4.2}, "step_dipole_debye_per_period": {"r²SCAN+rVV10": -0.626, "PBEsol": -0.613, "RPBE": -0.59, "LDA": -0.631}, "change_in_PBEsol's_dipole_on_the_thinner_slab": "-0.003 debye (1%)", "in_PBEsol": {"missing_neighbours_per_period_beyond_the_terraces'": 2.0, "fall_in_the_step's_energy_by_relaxation_meV_per_period": -212, "slab": {"face": "(301)", "atoms": {"Al": 19, "Ru": 17}, "thickness_in_the_terrace's_layers": 5.7, "cell_ang": [[2.978, 0.0, 0.0], [0.0, 9.416, 0.0], [0.0, 0.0, 28.9]], "upper_face's_atoms_that_lack_neighbours": ["Al at 1.49 2.06 22.77; 8 neighbours; moved by +0.00 +0.18 -0.16; bonds -2.3%", "Ru at 0.00 3.83 21.93; 10 neighbours; moved by +0.00 +0.06 -0.05; bonds -1.4%; d centre -1.95 eV", "Al at 1.49 8.56 21.80; 9 neighbours; moved by +0.00 +0.08 -0.19; bonds -2.4%", "Ru at 0.00 0.96 21.10; 13 neighbours; moved by +0.00 +0.02 +0.06; bonds -0.5%; d centre -2.36 eV", "Al at 1.49 5.64 21.00; 11 neighbours; moved by +0.00 -0.01 -0.04; bonds -0.8%", "Ru at 0.00 7.50 20.16; 13 neighbours; moved by +0.00 -0.03 +0.06; bonds -0.3%; d centre -2.29 eV"]}}}], "terrace's_surface_energy_J_per_m2": {"r²SCAN+rVV10": 1.529, "PBEsol": 1.375, "RPBE": 1.143, "LDA": 1.396}, "terrace's_work_function_eV": {"r²SCAN+rVV10": 3.24, "PBEsol": 3.23, "RPBE": 3.12, "LDA": 3.34}, "crystal's_formation_energy_eV_per_formula_unit": {"r²SCAN+rVV10": -1.4, "PBEsol": -1.23, "RPBE": -1.26, "LDA": -1.26}, "bulk_lattices_ang": {"r²SCAN+rVV10": {"a": 2.981}, "PBEsol": {"a": 2.978}, "RPBE": {"a": 3.02}, "LDA": {"a": 2.961}}, "run_times": ["r²SCAN+rVV10 fit of a bulk lattice, in VASP, 3 runs (1 to 2 atoms): 104 to 517 s each on 16 vCPUs (AMD EPYC).", "PBEsol fit of a bulk lattice, in VASP, 3 runs (1 to 2 atoms): 15 to 189 s each on 16 vCPUs (AMD EPYC).", "RPBE fit of a bulk lattice, in VASP, 3 runs (1 to 2 atoms): 18 to 158 s each on 16 vCPUs (AMD EPYC, Intel Xeon).", "LDA fit of a bulk lattice, in VASP, 3 runs (1 to 2 atoms): 18 to 156 s each on 16 vCPUs (AMD EPYC).", "PBEsol relaxation of a slab, in VASP, 2 runs (36 atoms): 307 to 460 s each on 32 vCPUs (AMD EPYC).", "r²SCAN+rVV10 single point of a slab, in VASP, 2 runs (36 atoms): 1,021 to 2,219 s each on 32 vCPUs (AMD EPYC).", "PBEsol relaxation of a slab, in VASP, 9 runs (7 to 26 atoms): 110 to 698 s each on 16 vCPUs (AMD EPYC, Intel Xeon).", "r²SCAN+rVV10 single point of a slab, in VASP, 14 runs (7 to 26 atoms): 199 to 2,572 s each on 16 vCPUs (AMD EPYC, Intel Xeon).", "PBEsol single point of a slab, in VASP, 4 runs (36 atoms): 304 to 517 s each on 32 vCPUs (AMD EPYC, Intel Xeon).", "PBEsol single point of a slab, in VASP, 9 runs (7 to 26 atoms): 81 to 1,022 s each on 16 vCPUs (AMD EPYC).", "RPBE single point of a slab, in VASP, 2 runs (36 atoms): 497 to 580 s each on 32 vCPUs (AMD EPYC).", "RPBE single point of a slab, in VASP, 7 runs (7 to 19 atoms): 91 to 692 s each on 16 vCPUs (AMD EPYC).", "LDA single point of a slab, in VASP, 2 runs (36 atoms): 487 to 585 s each on 32 vCPUs (AMD EPYC, Intel Xeon).", "LDA single point of a slab, in VASP, 7 runs (7 to 19 atoms): 93 to 705 s each on 16 vCPUs (AMD EPYC, Intel Xeon)."]}